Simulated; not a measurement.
{"formula": "Ag3RhF6", "space_group": "C2/m", "property": "dielectric response", "method": {"name": "r²SCAN perturbation theory, at 0 K", "program": "dft", "known_error": "In our tests against measurements, in r²SCAN, electronic permittivities under 5, in transition metals' compounds, were typically 10% off (4 crystals), and static ones under 20 were 4% off (85, mostly measured at room temperature)."}, "notes": ["In our tests on crystals that have gaps under 1.5 eV and no Pb or Bi, the electronic permittivity was up to 40% off.", "The indices and the reflectance, at normal incidence, hold well below the gap and above the vibrations, and the polarisability is by Clausius and Mossotti's relation. A single permittivity is a mean over directions, and the single index and the reflectance follow from the mean electronic permittivity. The principal indices are listed lowest first, and the birefringence is their spread.", "Tensors have x along a and y in the plane of a and b, and a Born tensor is that of the atom at its site's listed position, with a row for each direction of the field. An element's sites are numbered in the structure's order.", "The listed frequencies are harmonic, at Γ and transverse, with each degenerate set given once. Stability away from Γ wasn't calculated.", "The remaining notes are on the crystal's structure and ground state.", "r²SCAN puts Cu's and Ag's filled d levels too high, so such a compound's gap is typically 1 to 2 eV too narrow, and can close."], "caution": "Some of these results are doubtful; see the notes after them.", "values": {"static_permittivity": 8.8, "electronic_permittivity": 3.77, "ionic_permittivity": 5.03, "refractive_index": 1.94, "principal_refractive_indices": [1.907, 1.908, 2.01], "birefringence": 0.102, "reflectance_below_the_gap": 0.103, "electronic_polarisability_Å3_per_formula_unit": 15.8, "static_permittivity_tensor": [[7.67, 0, 0.79], [0, 11.2, 0], [0.79, 0, 7.57]], "electronic_permittivity_tensor": [[3.74, 0, -0.18], [0, 3.64, 0], [-0.18, 0, 3.93]], "born_charges_e": [{"site": "Ag1", "mean": 1.41, "tensor": [[1.41, 0, -0.07], [0, 1.24, 0], [0.01, 0, 1.57]]}, {"site": "Ag2", "mean": 1.41, "tensor": [[1.39, 0, -0.25], [0, 1.29, 0], [-0.19, 0, 1.55]]}, {"site": "Rh", "mean": 2.67, "tensor": [[2.56, 0, -0.2], [0, 2.56, 0], [0.13, 0, 2.91]]}, {"site": "F1", "mean": -1.12, "tensor": [[-1.65, 0, -0.2], [0, -0.61, 0], [-0.13, 0, -1.09]]}, {"site": "F2", "mean": -1.17, "tensor": [[-0.86, -0.02, 0.29], [0.05, -1.29, 0.6], [0.12, 0.57, -1.35]]}], "infrared_active_frequencies_cm-1": [54, 77, 77, 95, 115, 171, 189, 209, 248, 263, 286, 320, 488, 492, 506], "permittivity_that_each_adds": [0.02, 2.23, 0.19, 0.7, 0.46, 0.53, 0.0, 0.0, 0.04, 0.04, 0.07, 0.1, 0.2, 0.22, 0.24], "other_optical_frequencies_cm-1": [60, 64, 82, 108, 115, 198, 209, 227, 252, 479, 485, 515], "highest_polar_longitudinal_frequency_cm-1": 554}, "structure": {"cell": {"a": 9.746, "b": 5.559, "c": 6.318, "beta": 126.3}, "sites": [["Ag", "2a", 0, 0, 0], ["Ag", "4i", 0.3005, 0, 0.8139], ["Rh", "2d", 0, 0.5, 0.5], ["F", "4i", 0.2717, 0, 0.4261], ["F", "8j", 0.0796, 0.2585, 0.7804]], "relaxed_in": "r²SCAN", "starting_structure": "a calculated one from the Alexandria database"}, "ground_state": {"method": "r²SCAN", "program": "dft", "energy_above_hull_meV_per_atom": 0, "magnetic_order": "none"}, "notes_on_the_results": {"notes": ["The least direct gap is only 1.17 eV in r²SCAN, whose gaps are usually too narrow, so the electronic permittivity and the figures that grow with it may be too large. In our tests r²SCAN's ε∞ was 7% above measurement in GaAs, but 29% in Cu₂O, whose band edge has d states.", "Of the 5.03 that the ions add to the mean permittivity, 2.23 comes from the vibration at 77 cm⁻¹ (kinetic energy 40% Ag, 36% F and 24% Rh), 0.70 from that at 95 cm⁻¹ (67% Ag, 17% Rh and 15% F) and 0.53 from that at 171 cm⁻¹ (39% Ag, 38% Rh and 23% F). The polar vibrations' mean frequency, weighted by what each adds and taken over inverse squares, is 96 cm⁻¹.", "The lowest optical vibration's kinetic energy is 94% Ag, and the highest one's 100% F.", "The structure's symmetry forbids piezoelectricity."]}, "run_times": {"this_property": ["r²SCAN DFPT Γ-point phonons, permittivity and Born charges with their ground state (10 atoms, 180 k-points, further k-points of its own for the field's response): 62 s on 16 vCPUs (AMD EPYC)."]}}